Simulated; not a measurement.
{"formula": "CuMg2Co3O8", "space_group": "R3m", "property": "piezoelectric response", "method": {"name": "r²SCAN+U (U = 2.3 eV on Co), from the Berry phases and stresses of strained cells, the Born charges and the vibrations at Γ, at 0 K, with those charges from Berry phases, and with the electronic permittivity in HSE06, in its magnetic order", "program": "dft", "known_error": "In our tests of r²SCAN on three crystals like wurtzite, d₃₃ was 2 to 20% from the measured one, and a soft crystal's coefficients, or those whose electrons' and atoms' parts largely cancel, can be much further off; none of those tests was on a magnet."}, "notes": ["Perturbation theory here doesn't take r²SCAN with spin, so the electronic permittivity, on which k² and g rest in part, is HSE06's. In our tests HSE06's electronic permittivity was 5% below the measured one in MnO, and 7 to 25% below PBEsol+U's in four oxides.", "The coefficients are the independent ones of one domain, in Voigt's notation, with x along a and y in the plane of a and b. e is for a held strain, and d for a free crystal. Both change sign in the inverted crystal.", "The remaining notes are on the crystal's structure and ground state.", "r²SCAN binds monovalent Cu in oxides too weakly against divalent Cu and the metal, by about 0.1 eV for each Cu atom in our test against measurement. So it makes Cu₂O unstable against CuO and Cu, though the real one is stable.", "r²SCAN+U can choose the wrong magnetic order, or give one to a crystal that really has none."], "caution": "Some of these results are doubtful; see the notes after them.", "structure": {"cell": {"a": 5.697, "c": 14.33}, "sites": [["Cu", "3a", 0, 0, 0], ["Mg", "3a", 0, 0, 0.2413], ["Mg", "3a", 0, 0, 0.6162], ["Co", "9b", 0.166, 0.834, 0.4524], ["O", "3a", 0, 0, 0.3813], ["O", "3a", 0, 0, 0.8568], ["O", "9b", 0.1536, 0.8464, 0.7123], ["O", "9b", 0.1808, 0.8192, 0.1911]], "relaxed_in": "r²SCAN+U (U = 2.3 eV on Co)", "starting_structure": "a calculated one from the Alexandria database"}, "values": {"largest_longitudinal_e_C_per_m2": 0.49, "largest_longitudinal_d_pC_per_N": 1.8, "largest_shear_d_pC_per_N": 2.3, "size_of_hydrostatic_d_pC_per_N": 1.1, "largest_longitudinal_g_mV_m_per_N": 21.1, "largest_thickness_coupling_k2_percent": 0.9, "largest_shear_thickness_coupling_k2_percent": 0.3, "largest_clamped_film_e31f_C_per_m2": 0.18, "largest_harvesting_figure_GPa": 0.27, "e_C_per_m2": {"e15": -0.04, "e22": -0.08, "e31": 0.04, "e33": 0.49}, "d_pC_per_N": {"d15": -1.5, "d22": -0.6, "d31": -0.4, "d33": 1.8}, "elastic_constants_GPa": {"C11": 335, "C12": 143, "C13": 119, "C33": 314, "C44": 43.4, "C14": 21.7}}, "ground_state": {"method": "r²SCAN+U", "program": "dft", "energy_above_hull_meV_per_atom": 58, "magnetic_order": "ferromagnetic"}, "notes_on_the_results": {"notes": ["For one entry of the Born tensor of the site Cu, r²SCAN+U gives 0.91 e and HSE06 gives −2.54 e. So large a difference is rare in our runs, and either calculation's Born charges may be far off, as may any figure that rests on them.", "The longitudinal e is largest in size along c, at +0.49 C/m². Of that, +0.14 comes from the electrons with the atoms held, and +0.35 from the atoms' shifts, to which the vibration at 585 cm⁻¹ (88% O, by kinetic energy) gives +0.18.", "A plate's most nearly longitudinal thickness vibration has a coupling k² of up to 0.9%, with the plate's normal along c. Along it, the static permittivity with the cell held is 9.7, and the stiffness against stretching is 314 GPa. A shear thickness vibration's k² is up to 0.3%, with the normal along (x, y, z) = (0.00, 0.62, 0.79). Its motion is along (x, y, z) = (0.00, 0.86, −0.51), with an e of 0.17 C/m² in size and a stiffness at zero field of 91.2 GPa. The static permittivity along that normal is 12.4.", "In a film that its substrate holds in the plane, the transverse coefficient e₃₁,f, which is the charge on its faces for a stretch in the plane, is up to 0.18 C/m² in size, with the film's normal along (x, y, z) = (0.38, 0.85, 0.38). With that normal, e₃₁,f is +0.18 C/m² for a stretch along (x, y, z) = (−0.23, −0.31, 0.92), against +0.04 for one across that. Of the +0.18, +1.11 comes from the electrons with the atoms held, and −0.93 from the atoms' shifts, to which the vibration at 388 cm⁻¹ (85% O, by kinetic energy) gives −0.47. The harvesting figure e₃₁,f²/ε is up to 0.27 GPa, with the normal along (x, y, z) = (0.00, −0.12, 0.99), where e₃₁,f is 0.15 C/m² in size and the film's relative permittivity is 9.9.", "In size, the largest longitudinal d is 1.8 pC/N, along c. The largest voltage coefficient g of a plate with electrodes on its faces, which is d over the free crystal's permittivity, both along its normal, is 21.1 mV m/N, along c. The largest shear coefficient of any cut is 2.3 pC/N in size, with the field along (x, y, z) = (0.00, 0.55, 0.83), and the shear in a plane that contains the field. The hydrostatic coefficient, which is the polarisation that an equal pressure on all sides gives, is 1.1 pC/N in size. For a field along the polar axis, in whichever sense gives the larger result, the least of the three principal strain coefficients is −0.4 pC/N. That is no further from zero than its error of 0.8 pC/N, so its sign isn't settled.", "A comparison in PBEsol, with a U of 3.32 eV on Co and 7 eV on Cu, on the crystal relaxed again, gave no result. In PBEsol+U the crystal has no gap, so it screens a steady field completely. That relaxation, and any run in PBEsol with phonons or Berry phases, count in this record's times, but not in its values.", "The remaining notes are on the crystal's structure and ground state.", "One compound that might be among its lowest competing phases, Cu₅Co₁₉O₃₂ (structure by analogy, space group R3m, with 56 atoms in its primitive cell), went uncalculated, so the energy above the hull may be too low.", "The crystal has moments on Cu, which has no U, and in our tests on such compounds the gap in r²SCAN+U was typically a third of HSE06's."]}, "run_times": {"this_property": ["r²SCAN+U finite-difference Γ-point phonons with their ground state (14 atoms, 7×7×7 k-mesh, spin-polarised): 24 min on 16 vCPUs (Intel Xeon).", "r²SCAN+U single point with Berry-phase polarisation (14 atoms, 7×7×7 k-mesh, spin-polarised): 48 s on 4 vCPUs (Intel Xeon).", "r²SCAN+U single point with Berry-phase polarisation, 27 runs (14 atoms, spin-polarised): from 14 s to 2.0 min (both of those: 8×8×8 k-mesh) on 16 vCPUs, summing to 26 min.", "HSE06 single point (14 atoms, 4×4×4 k-mesh, spin-polarised): 3.5 min on 16 vCPUs (Intel Xeon).", "HSE06 DFPT permittivity and Born charges with their ground state (14 atoms, 4×4×4 k-mesh, further k-points of its own for the field's response, spin-polarised): 5.4 min on 32 vCPUs (Intel Xeon).", "PBEsol+U single point, 12 runs (14 atoms, spin-polarised): from 10 s (50 k-points, light settings) to 50 s (4×4×4 k-mesh) on 4 vCPUs (AMD EPYC), summing to 4.0 min.", "PBEsol+U single point (14 atoms, 9×9×9 k-mesh, spin-polarised): 20 s on 16 vCPUs (AMD EPYC).", "PBEsol+U search for the lowest filling of the orbitals, 2 runs (14 atoms, spin-polarised, light settings): 7 s (16 k-points) and 42 s (25 k-points) on 4 vCPUs (AMD EPYC).", "PBEsol+U relaxation (14 atoms, 7×7×7 k-mesh, spin-polarised, 6 steps): 22 s on 16 vCPUs (AMD EPYC).", "PBEsol+U single point with band energies, 4 runs (14 atoms, 9×9×9 k-mesh, spin-polarised): from 12 s (bands at 12 k-points) to 62 s (bands at 581 k-points) on 16 vCPUs (AMD EPYC), summing to 2.1 min.", "Together these used 18 vCPU-hours."]}}